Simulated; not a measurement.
{"material": "amorphous Si₂₆Ge₅Se₅₆S₁₃", "nominal_atomic_percent": {"Ge": 5.0, "S": 13.0, "Se": 56.0, "Si": 26.0}, "how_its_cells_were_made": "A learned potential (a NEP) cooled 6 melts of about 100 atoms (starting temperature 1200 K) at 0.7 K/ps, under 0.3 GPa, and another, PET-MAD, annealed them. VASP, in r²SCAN+rVV10 without spin, then relaxed each glass's atoms and volume at 0 K. The melts were cooled under a load, which was chosen to bring six trial glasses near their measured densities. So fast a quench leaves more disorder than a real glass has, and the composition may really crystallise or unmix.", "cell": "Number 3 of 6. One cell's values scatter about the glass's.", "atoms_in_the_cell": {"Ge": 5, "S": 13, "Se": 56, "Si": 26}, "structure": {"method": "A learned potential's quench, last relaxed in r²SCAN+rVV10 by our DFT code.", "cubic_cell_side_angstrom": 14.593, "positions_angstrom": {"Ge": [[1.35, 1.97, 10.3], [12.19, 8.81, 11.45], [10.02, 4.8, 10.29], [10.29, 8.96, 2.68], [0.35, 10.71, 12.08]], "S": [[5.23, 13.6, 7.2], [5.95, 4.48, 4.59], [7.96, 0.4, 1.44], [4.2, 1.63, 4.8], [8.82, 2.97, 13.91], [14.22, 0.51, 6.47], [12.36, 13.1, 8.22], [4.95, 10.33, 2.52], [10.48, 8.87, 10.04], [11.48, 10.38, 12.89], [6.56, 9.78, 5.62], [6.21, 0.89, 12.97], [2.44, 11.45, 11.74]], "Se": [[6.24, 2.05, 8.47], [12.23, 8.44, 1.42], [9.12, 3.89, 6.66], [1.37, 13.22, 8.9], [1.31, 10.66, 2.64], [7.62, 12.26, 3.23], [0.68, 7.41, 2.29], [7.63, 0.91, 5.04], [7.77, 5.22, 9.58], [6.42, 12.64, 10.55], [9.02, 7.76, 7.23], [12.44, 6.64, 12.47], [2.9, 7.79, 1.52], [14.4, 1.82, 14.51], [1.95, 2.36, 0.71], [3.15, 8.21, 5.08], [11.73, 4.53, 0.79], [13.7, 11.7, 5.03], [13.88, 3.65, 12.84], [8.99, 8.1, 14.21], [9.87, 2.42, 10.07], [11.06, 13.79, 4.79], [2.4, 0.52, 11.94], [10.35, 10.37, 4.58], [12.46, 8.33, 6.82], [1.24, 3.96, 11.71], [10.26, 5.83, 12.43], [5.42, 6.91, 7.43], [6.59, 6.76, 2.23], [13.62, 1.35, 10.09], [14.05, 2.99, 3.44], [6.45, 12.07, 14.17], [0.21, 9.42, 14.03], [2.64, 11.8, 6.04], [6.85, 8.6, 10.61], [8.59, 9.78, 1.25], [4.08, 9.99, 8.39], [13.9, 12.85, 12.07], [2.62, 4.74, 3.72], [5.3, 8.68, 14.0], [11.17, 1.17, 1.63], [6.56, 5.57, 13.03], [1.43, 14.3, 3.47], [5.32, 3.15, 1.49], [12.59, 12.14, 1.11], [10.88, 2.4, 6.25], [8.85, 3.63, 2.98], [8.9, 14.1, 7.97], [11.77, 5.55, 8.88], [3.72, 7.03, 10.86], [4.39, 14.03, 1.59], [0.4, 5.61, 0.81], [10.19, 6.9, 3.87], [9.27, 14.06, 12.76], [2.46, 2.4, 8.4], [14.18, 9.36, 10.28]], "Si": [[1.39, 13.24, 11.19], [12.84, 13.5, 6.17], [1.15, 3.95, 2.21], [6.6, 13.35, 1.45], [9.65, 0.5, 6.03], [5.03, 8.14, 9.33], [6.93, 0.32, 7.12], [8.07, 0.96, 13.96], [9.98, 3.07, 1.09], [4.44, 3.36, 3.59], [12.72, 10.24, 0.06], [6.93, 7.18, 0.02], [12.81, 2.71, 1.58], [1.2, 12.2, 4.33], [8.23, 3.17, 8.66], [4.8, 8.9, 6.5], [10.97, 7.62, 8.39], [10.51, 8.34, 5.61], [3.15, 9.4, 3.13], [7.02, 13.52, 12.43], [3.71, 14.44, 3.72], [5.58, 7.44, 12.1], [5.83, 11.24, 4.23], [4.52, 12.87, 5.29], [6.78, 4.53, 2.61], [14.06, 14.39, 8.5]]}}, "density": {"method": "The volume that VASP's r²SCAN+rVV10 gave after the learned potential's quench.", "known_error": "It was about 4% under the measured density in 32 chalcogenide glasses and films.", "g_per_cm3": 3.17}, "thermal_conductivity": {"method": "Calculated by the harmonic theory of Allen and Feldman, in r²SCAN+rVV10 without spin, by our plane-wave PAW DFT code. That relaxed the cell's atoms again at its volume, to 0.003 eV/Å, and found its force constants by perturbation theory, at 300 eV and Γ. They were interpolated to 4×4×4 wavevectors. The long-ranged forces of the Born charges are left out in this cell, where the filled and empty levels at that k-point, which may be a defect's, lie within 0.5 eV, and the levels there are smeared by 0.05 eV. A mode's diffusivity sums its couplings to the others by the heat flux, and we gave that sum's delta function a Gaussian's standard deviation of 0.53 meV, which is four spacings of the lower half of the modes. The modes have Bose–Einstein statistics, and the structure is frozen at every temperature. Anharmonicity, the long free paths of sound waves, any electrons' heat and a film's interfaces are left out.", "known_error": "It usually reads low, and it failed its check on changes. For about 35 chalcogenide glasses and films at room temperature, it gave a median of about 0.75 of the measured value, and 0.6 to 1.15 for eight in ten. Most bulk selenides read about 0.7, as did Ge₂Sb₂Te₅, the best-measured film, while one laboratory's films and two Te-rich glasses mostly read high. It followed the changes among bulk Ge–Ga–Se glasses, but among like tellurides it did worse than assuming none. Other temperatures are unchecked, and many such glasses soften or crystallise below 600 K.", "at_300_k_w_per_m_k": 0.152, "along_x_y_and_z_at_300_k_w_per_m_k": [0.141, 0.143, 0.172], "by_temperature_w_per_m_k": {"100 K": 0.129, "150 K": 0.14, "200 K": 0.146, "250 K": 0.15, "300 K": 0.152, "400 K": 0.154, "500 K": 0.156, "600 K": 0.156}}, "run_times": ["r²SCAN+rVV10 relaxation, perturbation theory and Allen–Feldman sums in our DFT code (100 atoms): 699 s on 16 vCPUs (AMD EPYC)."]}